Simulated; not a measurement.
{"subject": "Diffusion of C along the coincidence interface of Mo(110) with N-terminated WC-type TaN(0001)", "series": ["Solutes and the host's own atoms diffusing along the coincidence interface of Mo(110) with N-terminated WC-type TaN(0001), in which the moving element changes", "Diffusion of C along interfaces of Mo (bcc), in which the liner or cap changes"], "method": "Plane-wave PAW r²SCAN, at a cutoff of 510 eV, with no spin–orbit coupling, zero-point energy, tunnelling or entropy. The periodic cell has 187 sites and one defect, 7.7 Å from its images. Its size is fixed, as are the atoms at its second interface, 12.6 Å away through the Mo and 10.1 Å on the other side. The perfect crystal's cell has 128 sites, and meshes that are about as dense. A learned potential proposed the defect's forms and the hops between them, some of several atoms at once, from 4.5 Å into the Mo, where heights are negative, to 1.0 Å beyond the interface. The guest wasn't tried on the sites of the TaN or inside that, where it may lie lower. An optimiser of ours then relaxed on r²SCAN's forces the forms that might be lowest, and the forms and saddles of the lowest routes, aiming at 0.03 eV/Å, on 3 k-points and with a Gaussian smearing of 0.25 eV. Those runs had no spin. Hops in which atoms pass from site to site in a ring round the cell were left out. Each relaxed hop was traced from end to end, in steps that move no atom by more than about 1 Å, so a short one may have no points but its ends and its top. No frequencies were calculated. Each energy is a single point on 24 k-points, with a search for lower electronic states, extrapolated from a smearing of 0.15 eV. There the program solves a few k-points and interpolates to the rest, and the search's trials take a coarser mesh. The other methods are such single points on r²SCAN's deciding structures, on 24 k-points, scaled to their own volume of Mo: PBEsol (480 eV, lengths × 0.9932) and RPBE (480 eV, lengths × 1.008). Lengths, charges and moments are r²SCAN's. A route is a chain of hops that carries C on without end, at least partly along the named direction, and its migration barrier is its highest point over that defect's lowest form. Each activation energy counts from the lowest state in its own cell, so where the interface binds the mover it can have a higher one than the crystal and still carry more. An activation energy adds the cost of forming that defect from the lowest state of C in the same cell, with the host's atoms taken from or given to the perfect crystal. C was made to travel only as an interstitial.", "known_errors": "In random cases without a gap, a second search, twice as hard and on another potential, changed the easiest direction's value by 0.03 eV on average (2% of the mean value), and by over 0.1 eV in 4 of 32, and the other direction's by 0.02 eV on average (1% of the mean value), and by over 0.1 eV in 3 of 32. In tests, mostly of metals' grain boundaries, a new search in a cell of about twice the area changed the easiest direction's value by 0.15 eV on average (8% of the mean value), and by over 0.1 eV in 7 of 12, and the other direction's by 0.13 eV on average (6% of the mean value), and by over 0.1 eV in 3 of 11. One ordered boundary or interface at 0 K isn't a real one, which is more disordered and has many routes.", "lab_check": "This sort missed its lab check, of activation energies along wires' interfaces. Differences between liners or caps were off by 0.39 eV, or 128% of their measured size. Real liners and caps are often amorphous, and ours are crystals.", "clean_interface": {"method": "r²SCAN", "surface_cells_of_wire_and_partner": [15, 14], "angle_between_their_shortest_lattice_vectors_deg": 0.4, "wire_strain_percent": 0, "partner_principal_strains_percent": [1.4, -0.7], "wire_thickness_A": 12.6, "partner_thickness_A": 10.1, "wire_atoms_in_a_full_layer": 15, "wire_atoms_added_at_the_interface": -1, "wires_outer_layers": [{"atoms": 14, "spacing_from_the_partners_first_layer_A": 1.42}], "pairs_across_the_interface": {"Mo-N": {"shortest_A": 2.14, "within_2.7_A": {"pairs_per_nm2": 39.9, "mean_A": 2.22}}, "Mo-Ta": {"shortest_A": 2.81, "within_3.89_A": {"pairs_per_nm2": 13.3, "mean_A": 2.83}}}, "work_of_parting_one_layer_within_the_wire_J_m2": 5.94, "found_by": "learned potentials' searches over translations and the number of the wire's atoms, with the lowest forms relaxed in r²SCAN. The orientation and termination were chosen, and the interface was kept sharp."}, "in_the_perfect_crystal": [{"defect": "C on a site", "searched": {"PET-MAD": {"starts": 5, "forms": 1}, "r²SCAN": {"forms": 1}}, "forms": [{"form": "A", "C": {"neighbours_A": {"Mo": [2.12, 2.12, 2.12, 2.12, 2.12]}, "next_atom_beyond_those_A": 3.42, "Voronoi_volume_A3": 13.0, "from_the_nearest_Mo_site_A": 1.31, "Bader_charge_e": -1.35}, "over_the_lowest_form_eV": {"r²SCAN": 0.0}}], "lowest_form_over_the_lowest_state_of_C_here_eV": {"r²SCAN": 1.39, "PBEsol": 1.29, "RPBE": 1.24}}, {"defect": "C as an interstitial", "searched": {"PET-MAD": {"starts": 18, "forms": 1, "paths": 9}, "r²SCAN": {"forms": 1, "paths": 1}}, "forms": [{"form": "A", "C": {"neighbours_A": {"Mo": [1.94, 1.94, 2.18, 2.18, 2.18, 2.18]}, "next_atom_beyond_those_A": 3.54, "Voronoi_volume_A3": 9.2, "Bader_charge_e": -1.55}, "over_the_lowest_form_eV": {"r²SCAN": 0.0}}], "lowest_form_over_the_lowest_state_of_C_here_eV": {"r²SCAN": 0.0, "PBEsol": 0.0, "RPBE": 0.0}, "main_hops": [{"hop": 1, "between_forms": ["A", "A"], "atoms_that_move_A": [["C", 1.58]], "C_at_the_top": {"neighbours_A": {"Mo": [1.98, 1.99, 1.99, 1.99]}, "next_atom_beyond_those_A": 2.82, "Voronoi_volume_A3": 10.2, "Bader_charge_e": -1.39}, "top_over_its_two_ends_eV": {"r²SCAN": [1.32, 1.32]}, "top_over_the_lowest_form_eV": {"r²SCAN": 1.32}}], "lowest_route_in_any_direction": {"hops_in_a_repeat": 2, "repeat_A": 3.15, "highest_hop": 1, "migration_barrier_eV": {"r²SCAN": 1.32, "PBEsol": 1.33, "RPBE": 1.24}}}], "at_the_interface": [{"defect": "C on a site", "searched": {"PET-MAD": {"starts": 45, "forms": 29}, "r²SCAN": {"forms": 2}}, "forms": [{"form": "A", "C": {"height_A": -1.63, "neighbours_A": {"Mo": [2.07, 2.09, 2.11, 2.12, 2.16]}, "next_atom_beyond_those_A": 2.89, "Voronoi_volume_A3": 11.9, "from_the_nearest_Mo_site_A": 1.59, "Bader_charge_e": -1.37}, "over_the_lowest_form_eV": {"r²SCAN": 0.0}}], "lowest_form_over_the_lowest_state_of_C_here_eV": {"r²SCAN": 1.84, "PBEsol": 2.02, "RPBE": 1.59}}, {"defect": "C as an interstitial", "searched": {"PET-MAD": {"starts": 224, "forms": 105, "paths": 959}, "r²SCAN": {"forms": 24, "paths": 19, "further_tops_looked_at": 38}}, "forms": [{"form": "A", "C": {"height_A": -1.75, "neighbours_A": {"Mo": [2.06, 2.07, 2.08, 2.09, 2.14, 2.16]}, "next_atom_beyond_those_A": 2.94, "Voronoi_volume_A3": 9.3, "Bader_charge_e": -1.57}, "over_the_lowest_form_eV": {"r²SCAN": 0.0}}, {"form": "B", "C": {"height_A": -1.74, "neighbours_A": {"Mo": [2.07, 2.08, 2.08, 2.08, 2.15, 2.16]}, "next_atom_beyond_those_A": 2.93, "Voronoi_volume_A3": 9.3, "Bader_charge_e": -1.57}, "over_the_lowest_form_eV": {"r²SCAN": 0.01}}, {"form": "C", "C": {"height_A": -1.75, "neighbours_A": {"Mo": [2.05, 2.05, 2.1, 2.1, 2.13, 2.16]}, "next_atom_beyond_those_A": 2.95, "Voronoi_volume_A3": 9.3, "Bader_charge_e": -1.57}, "over_the_lowest_form_eV": {"r²SCAN": 0.07}}, {"form": "D", "C": {"height_A": -1.74, "neighbours_A": {"Mo": [2.05, 2.06, 2.1, 2.1, 2.16, 2.16]}, "next_atom_beyond_those_A": 2.93, "Voronoi_volume_A3": 9.4, "Bader_charge_e": -1.56}, "over_the_lowest_form_eV": {"r²SCAN": 0.14}}, {"form": "E", "C": {"height_A": -1.76, "neighbours_A": {"Mo": [2.01, 2.03, 2.13, 2.13, 2.13, 2.17]}, "next_atom_beyond_those_A": 2.96, "Voronoi_volume_A3": 9.3, "Bader_charge_e": -1.57}, "over_the_lowest_form_eV": {"r²SCAN": 0.5}}, {"form": "F", "C": {"height_A": -1.85, "neighbours_A": {"Mo": [2.02, 2.03, 2.04, 2.1, 2.16, 2.27]}, "next_atom_beyond_those_A": 2.64, "Voronoi_volume_A3": 9.2, "Bader_charge_e": -1.51}, "over_the_lowest_form_eV": {"r²SCAN": 0.59}}, {"form": "G", "C": {"height_A": -1.77, "neighbours_A": {"Mo": [1.98, 2.01, 2.14, 2.16, 2.17, 2.18]}, "next_atom_beyond_those_A": 2.93, "Voronoi_volume_A3": 9.4, "Bader_charge_e": -1.56}, "over_the_lowest_form_eV": {"r²SCAN": 1.21}}, {"form": "H", "C": {"height_A": -1.83, "neighbours_A": {"Mo": [1.94, 1.96, 2.14, 2.19, 2.21, 2.24]}, "next_atom_beyond_those_A": 2.66, "Voronoi_volume_A3": 9.3, "Bader_charge_e": -1.51}, "over_the_lowest_form_eV": {"r²SCAN": 1.48}}, {"form": "I", "C": {"height_A": -1.81, "neighbours_A": {"Mo": [1.91, 1.93, 2.18, 2.2, 2.26, 2.28]}, "next_atom_beyond_those_A": 2.67, "Voronoi_volume_A3": 9.5, "Bader_charge_e": -1.48}, "over_the_lowest_form_eV": {"r²SCAN": 1.91}}, {"form": "J", "C": {"height_A": -1.8, "neighbours_A": {"Mo": [1.94, 1.97, 2.17, 2.2, 2.22, 2.24]}, "next_atom_beyond_those_A": 2.87, "Voronoi_volume_A3": 9.6, "Bader_charge_e": -1.55}, "over_the_lowest_form_eV": {"r²SCAN": 2.05}}], "lowest_form_over_the_lowest_state_of_C_here_eV": {"r²SCAN": 0.0, "PBEsol": 0.0, "RPBE": 0.0}, "main_hops": [{"hop": 1, "between_forms": ["D", "C"], "atoms_that_move_A": [["C", 2.86]], "C_at_the_top": {"height_A": -1.73, "neighbours_A": {"Mo": [1.91, 1.96, 2.05, 2.15]}, "next_atom_beyond_those_A": 2.65, "Voronoi_volume_A3": 10.6, "Bader_charge_e": -1.36}, "top_over_its_two_ends_eV": {"r²SCAN": [2.28, 2.34]}, "top_over_the_lowest_form_eV": {"r²SCAN": 2.42}}, {"hop": 2, "between_forms": ["J", "F"], "atoms_that_move_A": [["C", 1.56]], "C_at_the_top": {"height_A": -1.87, "neighbours_A": {"Mo": [1.95, 1.95, 2.09, 2.11]}, "next_atom_beyond_those_A": 2.46, "Voronoi_volume_A3": 10.1, "Bader_charge_e": -1.39}, "top_over_its_two_ends_eV": {"r²SCAN": [0.47, 1.94]}, "top_over_the_lowest_form_eV": {"r²SCAN": 2.52}}, {"hop": 3, "between_forms": ["E", "I"], "atoms_that_move_A": [["C", 1.48]], "C_at_the_top": {"height_A": -1.85, "neighbours_A": {"Mo": [1.92, 1.96, 2.05, 2.1]}, "next_atom_beyond_those_A": 2.73, "Voronoi_volume_A3": 10.2, "Bader_charge_e": -1.38}, "top_over_its_two_ends_eV": {"r²SCAN": [2.11, 0.7]}, "top_over_the_lowest_form_eV": {"r²SCAN": 2.61}}, {"hop": 4, "between_forms": ["H", "G"], "atoms_that_move_A": [["C", 1.47]], "C_at_the_top": {"height_A": -1.82, "neighbours_A": {"Mo": [1.94, 1.99, 2.03, 2.08]}, "next_atom_beyond_those_A": 2.66, "Voronoi_volume_A3": 10.2, "Bader_charge_e": -1.39}, "top_over_its_two_ends_eV": {"r²SCAN": [1.15, 1.42]}, "top_over_the_lowest_form_eV": {"r²SCAN": 2.63}}], "lowest_route_along_[-111]": {"hops_in_a_repeat": 11, "repeat_A": {"[-111]": 13.64, "[1-12]": 7.72}, "highest_hop": 4, "migration_barrier_eV": {"r²SCAN": 2.63, "PBEsol": 2.62, "RPBE": 2.46}}, "lowest_route_along_[1-12]": {"hops_in_a_repeat": 11, "repeat_A": {"[-111]": 13.64, "[1-12]": 7.72}, "highest_hop": 4, "migration_barrier_eV": {"r²SCAN": 2.63, "PBEsol": 2.62, "RPBE": 2.46}}}], "result": {"in the perfect crystal": {"carried_in_r²SCAN_by": "C as an interstitial", "activation_energy_eV": {"r²SCAN": 1.32, "PBEsol": 1.33, "RPBE": 1.24}}, "along [-111]": {"carried_in_r²SCAN_by": "C as an interstitial", "activation_energy_eV": {"r²SCAN": 2.63, "PBEsol": 2.62, "RPBE": 2.46}}, "along [1-12]": {"carried_in_r²SCAN_by": "C as an interstitial", "activation_energy_eV": {"r²SCAN": 2.63, "PBEsol": 2.62, "RPBE": 2.46}}, "segregation_energy_eV_negative_if_bound": {"r²SCAN": -2.09, "PBEsol": -2.0, "RPBE": -1.89}, "easiest_top_over_the_lowest_state_in_the_perfect_crystal_eV": {"r²SCAN": 0.54, "PBEsol": 0.63, "RPBE": 0.57}, "easiest_direction_less_the_perfect_crystal_eV": {"r²SCAN": 1.31, "PBEsol": 1.29, "RPBE": 1.22}, "agreement": "The methods agree on the sign. In r²SCAN, PBEsol and RPBE the activation energy is higher along the interface. They span 0.09 eV, or 7% of the largest.", "with_the_segregation_energy_counted": {"about": "That difference plus the segregation energy is the change in the activation energy of the flux of C, while it's dilute and in equilibrium with the perfect crystal. A strongly bound one soon fills its sites, and then gains less.", "easiest_direction_less_the_perfect_crystal_eV": {"r²SCAN": -0.78, "PBEsol": -0.71, "RPBE": -0.67}, "agreement": "The methods agree on the sign. In r²SCAN, PBEsol and RPBE that flux has a lower activation energy along the interface. They span 0.11 eV, or 14% of the largest."}, "log10_rates": {"about": "The common logarithm of (kT/h) exp(−E/kT), per second, with that activation energy as E. The prefactor is assumed, and entropies and correlation are left out, so it may be off by a few powers of ten.", "at_100_C": {"easiest direction": {"r²SCAN": -22.6, "PBEsol": -22.5, "RPBE": -20.3, "spread": 2.3}, "perfect crystal": {"r²SCAN": -4.9, "PBEsol": -5.1, "RPBE": -3.9, "spread": 1.2}}, "at_400_C": {"easiest direction": {"r²SCAN": -6.5, "PBEsol": -6.5, "RPBE": -5.3, "spread": 1.2}, "perfect crystal": {"r²SCAN": 3.3, "PBEsol": 3.2, "RPBE": 3.9, "spread": 0.7}}}}, "structures": {"of": "C as an interstitial, at the interface, relaxed in r²SCAN", "cell_A": [[0.0, 7.7175, 0.0], [-13.6428, 0.0, 0.0], [0.6107, 1.8029, 22.695]], "interface_at_z_A": 11.35, "symbols": "Mo Mo Mo Mo Mo Mo Mo Mo Mo Mo Mo Mo Mo Mo Mo Ta Ta Ta Ta Ta Ta Ta Ta Ta Ta Ta Ta Ta Ta N N N N N N N N N N N N N N Mo Mo Mo Mo Mo Mo Mo Mo Mo Mo Mo Mo Mo Mo Mo Mo Mo Mo Mo Mo Mo Mo Mo Mo Mo Mo Mo Mo Mo Mo Mo Mo Mo Mo Mo Mo Mo Mo Mo Mo Mo Mo Mo Mo Mo Mo Mo Mo Mo Mo Mo Mo Mo Mo Mo Mo Mo Mo Mo Mo N N N N N N N N N N N N N N Ta Ta Ta Ta Ta Ta Ta Ta Ta Ta Ta Ta Ta Ta N N N N N N N N N N N N N N Ta Ta Ta Ta Ta Ta Ta Ta Ta Ta Ta Ta Ta Ta N N N N N N N N N N N N N N Mo Mo Mo Mo Mo Mo Mo Mo Mo Mo Mo Mo Mo Mo C", "lowest_form_A": [[2.84, -5.92, 22.24], [1.86, -3.54, 22.28], [1.14, -0.99, 22.14], [5.51, -5.69, 22.22], [4.52, -3.18, 22.16], [3.78, -0.6, 22.22], [8.24, -5.53, 22.07], [7.29, -3.04, 22.18], [6.44, -0.48, 22.2], [11.09, -5.78, 22.06], [10.14, -3.08, 22.05], [9.21, -0.42, 22.05], [13.85, 1.66, 22.1], [12.91, -3.39, 22.07], [12.03, -0.74, 22.06], [10.18, -2.98, 19.2], [7.3, -2.43, 19.22], [4.36, -1.84, 19.28], [1.38, -1.24, 19.28], [12.1, -0.73, 19.21], [9.22, -0.23, 19.19], [6.33, 0.34, 19.23], [3.37, 0.92, 19.3], [14.04, 1.52, 19.24], [11.14, -5.72, 19.2], [8.26, -5.19, 19.2], [5.35, -4.61, 19.26], [2.38, -4.01, 19.32], [13.06, -3.46, 19.22], [10.5, -1.34, 20.61], [7.66, -0.77, 20.51], [4.77, -0.21, 20.51], [1.61, 0.48, 20.64], [12.4, 0.93, 20.63], [9.55, 1.38, 20.6], [6.69, -5.72, 20.5], [3.77, -5.15, 20.58], [0.64, -4.49, 20.63], [11.44, -4.07, 20.61], [8.6, -3.58, 20.58], [5.73, -2.95, 20.52], [2.65, -2.31, 20.7], [13.34, -1.78, 20.62], [1.22, -1.25, 1.73], [0.31, -6.4, 1.75], [13.07, -3.81, 1.67], [3.96, -1.14, 1.74], [3.05, -6.32, 1.76], [2.14, -3.79, 1.74], [6.72, -1.08, 1.62], [5.78, -6.23, 1.62], [4.85, -3.69, 1.66], [9.45, -1.1, 1.6], [8.54, -6.23, 1.61], [7.62, -3.66, 1.6], [12.17, -1.21, 1.63], [11.26, -6.31, 1.62], [10.36, -3.7, 1.6], [0.31, -2.44, 3.93], [13.03, 0.15, 3.91], [12.13, -4.98, 3.9], [3.06, -2.45, 3.94], [2.14, 0.12, 3.96], [1.21, -5.02, 3.95], [5.79, -2.42, 3.89], [4.89, 0.14, 3.92], [3.98, -5.02, 3.93], [8.51, -2.39, 3.86], [7.6, 0.19, 3.87], [6.69, -4.97, 3.88], [11.22, -2.4, 3.88], [10.32, 0.17, 3.86], [9.41, -4.96, 3.86], [13.03, -3.68, 6.14], [12.12, -1.1, 6.12], [11.23, -6.25, 6.09], [2.12, -3.73, 6.14], [1.19, -1.12, 6.12], [0.29, -6.26, 6.15], [4.87, -3.75, 6.14], [3.97, -1.16, 6.14], [3.03, -6.31, 6.13], [7.59, -3.72, 6.08], [6.69, -1.17, 6.1], [5.78, -6.31, 6.14], [10.33, -3.69, 6.09], [9.41, -1.12, 6.08], [8.5, -6.29, 6.07], [12.14, -4.88, 8.39], [11.23, -2.29, 8.37], [10.34, 0.26, 8.32], [1.22, -4.99, 8.39], [0.29, -2.36, 8.4], [13.06, 0.24, 8.4], [3.94, -5.08, 8.38], [2.91, -2.39, 8.31], [2.14, 0.15, 8.39], [6.74, -5.15, 8.37], [5.75, -2.61, 8.41], [4.86, 0.03, 8.35], [9.45, -4.94, 8.28], [8.52, -2.44, 8.3], [7.59, 0.05, 8.35], [10.55, -1.39, 12.03], [7.58, -0.73, 12.06], [4.67, -0.1, 12.09], [1.76, 0.4, 12.06], [12.5, 0.85, 12.05], [9.56, -6.33, 12.02], [6.64, -5.69, 12.11], [3.7, -5.1, 12.09], [0.79, -4.61, 12.06], [11.52, -4.14, 12.04], [8.56, -3.53, 12.04], [5.66, -2.9, 12.08], [2.71, -2.32, 12.07], [13.46, -1.88, 12.06], [10.2, -3.0, 13.45], [7.27, -2.4, 13.46], [4.34, -1.82, 13.47], [1.42, -1.28, 13.48], [12.15, -0.78, 13.46], [9.22, -0.23, 13.45], [6.3, 0.37, 13.48], [3.37, 0.95, 13.49], [0.45, -6.26, 13.47], [11.18, -5.75, 13.45], [8.25, -5.18, 13.46], [5.32, -4.58, 13.47], [2.4, -4.03, 13.47], [13.12, -3.52, 13.46], [10.52, -1.32, 14.89], [7.6, -0.75, 14.9], [4.66, -0.18, 14.93], [1.75, 0.37, 14.93], [12.47, 0.89, 14.9], [9.55, -6.28, 14.89], [6.62, -5.7, 14.92], [3.69, -5.13, 14.93], [0.78, -4.6, 14.92], [11.5, -4.08, 14.89], [8.57, -3.52, 14.9], [5.64, -2.94, 14.92], [2.72, -2.38, 14.93], [13.45, -1.86, 14.91], [10.19, -2.97, 16.33], [7.26, -2.41, 16.34], [4.34, -1.84, 16.38], [1.42, -1.28, 16.38], [12.14, -0.75, 16.34], [9.22, -0.21, 16.32], [6.29, 0.35, 16.36], [3.36, 0.92, 16.39], [0.45, -6.25, 16.36], [11.17, -5.72, 16.33], [8.24, -5.17, 16.33], [5.31, -4.6, 16.37], [2.39, -4.04, 16.39], [13.12, -3.5, 16.35], [10.52, -1.32, 17.75], [7.6, -0.76, 17.76], [4.66, -0.19, 17.8], [1.73, 0.38, 17.82], [12.46, 0.91, 17.77], [9.55, -6.28, 17.75], [6.62, -5.71, 17.77], [3.69, -5.14, 17.83], [0.76, -4.58, 17.81], [11.48, -4.06, 17.76], [8.57, -3.52, 17.76], [5.64, -2.95, 17.79], [2.71, -2.38, 17.84], [13.43, -1.83, 17.79], [1.42, -1.23, 10.63], [12.18, -0.9, 10.62], [9.29, -0.35, 10.64], [6.34, 0.42, 10.66], [3.39, -6.68, 10.65], [0.47, -6.28, 10.64], [11.22, -5.92, 10.61], [8.36, -5.2, 10.64], [5.48, -4.6, 10.64], [2.34, -3.97, 10.62], [13.15, -3.6, 10.62], [10.24, -3.15, 10.63], [7.34, -2.35, 10.64], [4.33, -1.59, 10.62], [4.16, -3.4, 9.6]], "top_of_the_easiest_route_A": [[2.84, -5.92, 22.24], [1.86, -3.54, 22.28], [1.14, -0.99, 22.14], [5.51, -5.69, 22.22], [4.52, -3.18, 22.16], [3.78, -0.6, 22.22], [8.24, -5.53, 22.07], [7.29, -3.04, 22.18], [6.44, -0.48, 22.2], [11.09, -5.78, 22.06], [10.14, -3.08, 22.05], [9.21, -0.42, 22.05], [13.85, 1.66, 22.1], [12.91, -3.39, 22.07], [12.03, -0.74, 22.06], [10.18, -2.98, 19.2], [7.3, -2.43, 19.22], [4.36, -1.84, 19.28], [1.38, -1.24, 19.28], [12.1, -0.73, 19.21], [9.22, -0.23, 19.19], [6.33, 0.34, 19.23], [3.37, 0.92, 19.3], [14.04, 1.52, 19.24], [11.14, -5.72, 19.2], [8.26, -5.19, 19.2], [5.35, -4.61, 19.26], [2.38, -4.01, 19.32], [13.06, -3.46, 19.22], [10.5, -1.34, 20.61], [7.66, -0.77, 20.51], [4.77, -0.21, 20.51], [1.61, 0.48, 20.64], [12.4, 0.93, 20.63], [9.55, 1.38, 20.6], [6.69, -5.72, 20.5], [3.77, -5.15, 20.58], [0.64, -4.49, 20.63], [11.44, -4.07, 20.61], [8.6, -3.58, 20.58], [5.73, -2.95, 20.52], [2.65, -2.31, 20.7], [13.34, -1.78, 20.62], [1.22, -1.25, 1.72], [0.32, -6.4, 1.75], [13.08, -3.81, 1.67], [3.96, -1.14, 1.73], [3.05, -6.33, 1.76], [2.15, -3.79, 1.74], [6.72, -1.08, 1.61], [5.79, -6.24, 1.62], [4.86, -3.69, 1.65], [9.46, -1.11, 1.59], [8.54, -6.23, 1.6], [7.63, -3.66, 1.59], [12.18, -1.21, 1.63], [11.27, -6.32, 1.62], [10.37, -3.71, 1.6], [0.32, -2.44, 3.92], [13.06, 0.13, 3.91], [12.14, -4.99, 3.89], [3.07, -2.46, 3.94], [2.15, 0.11, 3.96], [1.23, -5.03, 3.95], [5.8, -2.42, 3.88], [4.9, 0.13, 3.9], [3.99, -5.03, 3.92], [8.52, -2.38, 3.84], [7.61, 0.19, 3.84], [6.7, -4.97, 3.86], [11.24, -2.41, 3.87], [10.33, 0.17, 3.85], [9.42, -4.96, 3.84], [13.05, -3.68, 6.1], [12.14, -1.1, 6.12], [11.23, -6.26, 6.06], [2.16, -3.74, 6.13], [1.23, -1.17, 6.18], [0.31, -6.29, 6.14], [4.89, -3.76, 6.12], [3.98, -1.19, 6.12], [3.08, -6.35, 6.12], [7.6, -3.71, 6.05], [6.7, -1.16, 6.07], [5.81, -6.32, 6.1], [10.3, -3.66, 6.04], [9.41, -1.11, 6.07], [8.51, -6.27, 6.06], [11.98, -4.77, 8.21], [11.2, -2.22, 8.36], [10.34, 0.33, 8.33], [1.4, -5.16, 8.29], [0.33, -2.44, 8.41], [13.09, 0.22, 8.4], [4.03, -5.14, 8.34], [3.08, -2.58, 8.38], [2.21, 0.0, 8.41], [6.68, -5.09, 8.35], [5.78, -2.54, 8.32], [4.88, 0.0, 8.32], [9.37, -4.89, 8.27], [8.51, -2.38, 8.28], [7.59, 0.1, 8.34], [10.53, -1.36, 12.04], [7.56, -0.72, 12.04], [4.66, -0.13, 12.07], [1.81, 0.36, 12.11], [12.51, 0.86, 12.05], [9.58, -6.32, 11.99], [6.58, -5.66, 12.06], [3.7, -5.09, 12.07], [0.8, -4.6, 12.12], [11.46, -4.11, 12.09], [8.54, -3.53, 12.03], [5.62, -2.88, 12.07], [2.73, -2.36, 12.08], [13.48, -1.85, 12.12], [10.17, -2.98, 13.46], [7.25, -2.39, 13.46], [4.34, -1.82, 13.48], [1.43, -1.29, 13.5], [12.14, -0.77, 13.47], [9.21, -0.22, 13.44], [6.28, 0.38, 13.47], [3.38, 0.94, 13.49], [0.46, -6.25, 13.48], [11.16, -5.75, 13.46], [8.23, -5.16, 13.45], [5.31, -4.57, 13.48], [2.39, -4.04, 13.49], [13.12, -3.52, 13.5], [10.51, -1.31, 14.89], [7.59, -0.75, 14.9], [4.66, -0.18, 14.93], [1.75, 0.37, 14.94], [12.47, 0.9, 14.91], [9.54, -6.27, 14.88], [6.61, -5.7, 14.91], [3.69, -5.13, 14.94], [0.78, -4.6, 14.93], [11.48, -4.07, 14.9], [8.56, -3.51, 14.89], [5.64, -2.93, 14.92], [2.72, -2.38, 14.94], [13.44, -1.85, 14.93], [10.18, -2.96, 16.33], [7.26, -2.41, 16.34], [4.34, -1.84, 16.38], [1.42, -1.28, 16.39], [12.14, -0.75, 16.34], [9.21, -0.21, 16.32], [6.29, 0.36, 16.35], [3.36, 0.92, 16.39], [0.44, -6.25, 16.37], [11.16, -5.72, 16.33], [8.24, -5.17, 16.33], [5.31, -4.6, 16.37], [2.39, -4.04, 16.4], [13.11, -3.5, 16.36], [10.51, -1.31, 17.75], [7.6, -0.76, 17.76], [4.66, -0.19, 17.8], [1.73, 0.38, 17.82], [12.45, 0.92, 17.77], [9.54, -6.28, 17.75], [6.62, -5.71, 17.77], [3.69, -5.14, 17.83], [0.76, -4.57, 17.81], [11.48, -4.06, 17.76], [8.57, -3.52, 17.76], [5.64, -2.95, 17.79], [2.71, -2.38, 17.84], [13.43, -1.83, 17.79], [1.45, -1.31, 10.66], [12.21, -0.84, 10.63], [9.3, -0.33, 10.62], [6.31, 0.45, 10.65], [3.39, -6.71, 10.65], [0.55, -6.41, 10.68], [11.27, -5.86, 10.62], [8.29, -5.22, 10.64], [5.31, -4.48, 10.66], [2.42, -4.01, 10.63], [12.92, -3.42, 10.74], [10.2, -3.12, 10.63], [7.3, -2.35, 10.63], [4.34, -1.73, 10.64], [-0.17, -4.84, 9.53]]}, "run_times": ["search for forms and paths on the learned potential PET-MAD, 18 runs (128 to 188 atoms): 2 to 3,409 s each on 8 vCPUs (AMD EPYC, Intel Xeon).", "search for forms and paths on the learned potential PET-MAD (188 atoms): 4,588 s on 16 vCPUs (Intel Xeon).", "force constants on the learned potential PET-MAD, from which DFT's optimiser starts, 14 runs (187 to 188 atoms): 93 to 279 s each on 8 vCPUs (AMD EPYC, Intel Xeon).", "r²SCAN relaxations of forms, paths and saddles in the DFT code, 20 runs (187 to 188 atoms): 25 to 227 s each on one H100.", "r²SCAN single point, with a search for lower electronic states, in the DFT code, 18 runs (128 to 188 atoms): 37 to 74 s each on one H100.", "PBEsol stresses of the perfect crystal, for its lattice, in the DFT code (1 atoms): 5 s on 16 vCPUs (AMD EPYC).", "PBEsol single point, with a search for lower electronic states, in the DFT code, 8 runs (128 to 188 atoms): 28 to 36 s each on one H100.", "RPBE stresses of the perfect crystal, for its lattice, in the DFT code (1 atoms): 4 s on 16 vCPUs (AMD EPYC).", "RPBE single point, with a search for lower electronic states, in the DFT code, 8 runs (128 to 188 atoms): 18 to 32 s each on one H100.", "r²SCAN single point, with a search for lower electronic states, in the DFT code (187 atoms): 56 s on one H200.", "PBEsol single point, with a search for lower electronic states, in the DFT code (187 atoms): 27 s on one H200.", "RPBE single point, with a search for lower electronic states, in the DFT code (187 atoms): 27 s on one H200.", "r²SCAN relaxations of forms, paths and saddles in the DFT code, 3 runs (128 to 129 atoms): 599 to 1,264 s each on 8 vCPUs (Intel Xeon).", "r²SCAN single point, with a search for lower electronic states, in the DFT code (128 atoms): 387 s on 16 vCPUs (AMD EPYC).", "PBEsol single point, with a search for lower electronic states, in the DFT code (128 atoms): 217 s on 16 vCPUs (AMD EPYC).", "RPBE single point, with a search for lower electronic states, in the DFT code (128 atoms): 160 s on 16 vCPUs (AMD EPYC)."]}